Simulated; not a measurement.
{"formula": "Zn3(PO4)2", "space_group": "P2_1/c", "property": "electric field gradients and quadrupole couplings", "method": {"name": "r²SCAN", "program": "dft", "known_error": "In our tests on 74 crystals, 83 quadrupole couplings of various elements lay typically 10% from the measured ones, and within 25% four times in five, though small ones can be far off."}, "notes": ["The gradients are for atoms at rest. Vzz is the tensor's principal value of largest size. A coupling is the size of eQVzz/h, for the isotope's tabulated quadrupole moment Q (Stone, IAEA, INDC(NDS)-0833, 2021). A site's number counts its element's sites in the structure's order.", "The remaining notes are on the crystal's structure and ground state.", "A crystal with this formula and space group has been made, but this one began from another, predicted structure, and needn't have the same arrangement of atoms.", "The gap in r²SCAN is typically 20 to 30% too narrow, by our tests."], "caution": "Some of these results are doubtful; see the notes after them.", "structure": {"cell": {"a": 4.886, "b": 9.214, "c": 8.071, "beta": 126.95}, "sites": [["Zn", "2a", 0, 0, 0], ["Zn", "4e", 0.1515, 0.1295, 0.6592], ["P", "4e", 0.3402, 0.6837, 0.3392], ["O", "4e", 0.0858, 0.5867, 0.1517], ["O", "4e", 0.2113, 0.6594, 0.8032], ["O", "4e", 0.3114, 0.1786, 0.126], ["O", "4e", 0.381, 0.6213, 0.5314]], "relaxed_in": "r²SCAN", "starting_structure": "a calculated one from the Alexandria database"}, "values": {"sites": {"Zn1": {"Vzz_1e21_V_per_m2": 11.3, "asymmetry": 0.07, "Vzz_axis": "at 86° to its shortest bond (to O)", "isotope": "67Zn", "quadrupole_coupling_size_MHz": 33.3, "highest_NQR_line_MHz": 9.99}, "Zn2": {"Vzz_1e21_V_per_m2": -4.22, "asymmetry": 0.72, "Vzz_axis": "towards a neighbouring O", "isotope": "67Zn", "quadrupole_coupling_size_MHz": 12.5, "highest_NQR_line_MHz": 3.45}, "P": {"Vzz_1e21_V_per_m2": -1.13, "asymmetry": 0.51}, "O1": {"Vzz_1e21_V_per_m2": 8.44, "asymmetry": 0.67, "isotope": "17O", "quadrupole_coupling_size_MHz": 5.22, "highest_NQR_line_MHz": 1.46}, "O2": {"Vzz_1e21_V_per_m2": 8.51, "asymmetry": 0.76, "isotope": "17O", "quadrupole_coupling_size_MHz": 5.27, "highest_NQR_line_MHz": 1.45}, "O3": {"Vzz_1e21_V_per_m2": -9.2, "asymmetry": 0.89, "isotope": "17O", "quadrupole_coupling_size_MHz": 5.7, "highest_NQR_line_MHz": 1.53}, "O4": {"Vzz_1e21_V_per_m2": 9.08, "asymmetry": 0.99, "isotope": "17O", "quadrupole_coupling_size_MHz": 5.62, "highest_NQR_line_MHz": 1.49}}}, "ground_state": {"method": "r²SCAN", "program": "dft", "energy_above_hull_meV_per_atom": 8, "magnetic_order": "none"}, "notes_on_the_results": {"notes": ["Where the asymmetry is near 1, Vzz's sign and axis say little.", "The remaining notes are on the crystal's structure and ground state.", "The crystal lies 8 meV per atom above another structure of this formula, a measured one (COD 1534346) in space group C2/c."]}, "run_times": {"this_property": ["r²SCAN single point with electric field gradients (26 atoms, 120 k-points): 15 s on 16 vCPUs (Intel Xeon)."]}}